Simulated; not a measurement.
{"formula": "CsGeBr3", "space_group": "R3m", "property": "surface energy and band edges", "of": {"face": "(0 0 0 1)", "terminations": ["Cs, with 3 Br at 0.09 Å beneath it as cut", "Ge, with 3 Br at 1.32 Å beneath it as cut"]}, "method": {"name": "r²SCAN+rVV10 on a slab", "program": "dft"}, "notes": ["The slab's two sides differ, so its energy and stress are their means, and any pair of numbers is in the order of the terminations.", "The slab is bare and stoichiometric. A learned potential (PET-OMat) chose its cut.", "The remaining notes are on the crystal's structure and ground state.", "The gap of a halide in r²SCAN+rVV10 is typically 25 to 35% too narrow, by our tests."], "caution": "Some of these results are doubtful; see the notes after them.", "values": {"mean_surface_energy_J_per_m2": null, "ionisation_energy_eV": null, "electron_affinity_eV": null}, "structure": {"cell": {"a": 7.827, "c": 9.849}, "sites": [["Cs", "3a", 0, 0, 0], ["Ge", "3a", 0, 0, 0.4767], ["Br", "9b", 0.1606, 0.8394, 0.3423]], "relaxed_in": "r²SCAN+rVV10", "starting_structure": "a calculated one from the Materials Project", "slab": {"atoms": 35, "thickness_A": 23.0, "surface_cell": {"a": 7.83, "b": 7.83, "gamma": 120.0}}}, "ground_state": {"method": "r²SCAN+rVV10", "program": "dft", "energy_above_hull_meV_per_atom": 0, "magnetic_order": "none"}, "notes_on_the_results": {"notes": ["As cut, the slab seems to have an electric field inside, from a polar cut or from charge that passes between its sides, and it wasn't relaxed. Another termination of this face needn't have one. Such a field tilts a slab's levels, and makes its energy depend on its thickness. So its figures are unreliable, and none is given as a value.", "The cut breaks 11.3 Cs–Br (3.96 to 4.01 Å) bonds per nm², besides 5.7 Ge–Br (3.05 Å) contacts, for the two new faces together."], "on_the_method": {"known_error": "None applies, since it gives no value."}}, "run_times": {"this_property": ["The learned potential PET-OMat, first guess at the structure, which DFT may not use (5 atoms): 13 s on 4 vCPUs (AMD EPYC).", "The learned potential PET-OMat, screening and relaxations of candidate slabs, 5 runs (at most 128 atoms): from 53 s (1 face) to 2.7 min (12 faces) on 16 vCPUs (AMD EPYC), summing to 6.5 min.", "r²SCAN+rVV10 relaxation in a fixed cell, 2 runs (9 k-points, cell with vacuum): 30 s (20 atoms, 6 steps) and 47 s (30 atoms, 4 steps) on 16 vCPUs.", "r²SCAN+rVV10 single point, 10 runs (cell with vacuum): from 15 s (20 atoms, 16 k-points) to 63 s (20 atoms, 100 k-points) on 16 vCPUs (Intel Xeon), summing to 5.5 min.", "r²SCAN+rVV10 single point, 7 runs: from 5 s (5 atoms, 80 k-points) to 77 s (5 atoms, 1,200 k-points) on 4 vCPUs (Intel Xeon), summing to 2.5 min.", "r²SCAN+rVV10 single point with band energies (30 atoms, 12 k-points, bands at 29 k-points, cell with vacuum): 60 s on 16 vCPUs (AMD EPYC).", "r²SCAN+rVV10 single point with band energies, 2 runs (5 atoms, bands at 1 k-point): 7 s (108 k-points) and 7 s (54 k-points) on 4 vCPUs (Intel Xeon).", "HSE06 single point with band energies (5 atoms, 108 k-points, bands at 1 k-point): 16 s on 16 vCPUs (AMD EPYC).", "HSE06 single point (20 atoms, 6 k-points, cell with vacuum): 44 s on 16 vCPUs (Intel Xeon).", "Together these used 4.3 vCPU-hours.", "These runs were for 8 cuts of its faces together."]}}